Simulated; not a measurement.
{"film": "amorphous InGaZnO₄", "defect": "one added H", "method": "Plane-wave PAW DFT in VASP 6.6.1, with the potentials In_d, Ga_d_GW, Zn, O and H, at 450 eV, in a periodic amorphous cell of about 72 metal atoms, made self-consistent at the one k-point (¼, ¼, ¼). Each run begins with a rough one in PBEsol, which in a charged cell gives a BRMIX warning, as it starts from neutral atoms. Every run is a single point at a structure that r²SCAN relaxed in our DFT code, in a cell that a learned potential had quenched. A defect's structure is a minimum from a search about one site. It needn't be the lowest there, nor its charge the stable one. The cell has one defect for about 100 O, and a uniform background cancels any charge. Its O are matched to the perfect film's by the least movement, which also names any vacant site, and a distance from the defect is from the nearest of that site and its H. r²SCAN and LAK are meta-GGAs, and HSE06 is a screened hybrid. A quadrupole coupling, as NMR sees it, is C_Q = eQV_zz/h, where V_zz is the largest principal value in size of the electric field gradient at the nucleus, with the atoms at rest and no spin. η is that tensor's asymmetry, from 0 to 1, and near 1 the sign of C_Q means little. Q is 2.85783 for ²H, −25.58 for ¹⁷O, 772 for ¹¹⁵In, 107 for ⁷¹Ga and 122 for ⁶⁷Zn, in mb (Pyykkö, Mol. Phys. 116, 1328, 2018), the last good to 8%. The cores are frozen, so their polarisation is left out. The atoms described are any H, any hydroxyl's O, the nearest metal to any H on metal and, where electrons are trapped, the nearby metal or pair of metals whose spheres gain most s electrons in r²SCAN. Beside an H, those must also match the metals that hold the electrons in our DFT code. If that leaves no O or no metal, the most changed one is added, which is that within 4 Å whose 1s level the defect moves most, up or down. In, Ga and Zn count as bonded to O within 2.65, 2.35 and 2.5 Å, and to H within 2.45, 2.2 and 2.25, and H to O within 1.3.", "film's_making": "The film is modelled by 8 cubic, periodic and stoichiometric cells of 168 atoms, with no surface and no hydrogen of their own. A learned potential cooled each from a melt, at 10 K/ps from 1,900 to 700 K, at no pressure. r²SCAN relaxed the cells to zero pressure, though a cube keeps a shear stress of about 1 GPa, and aged them: it put a vacancy (neutral, and +2) or a proton at each O, or a hydride beside each metal atom, relaxed, undid that and relaxed again, and kept any form that was over 0.04 eV lower with no O–O or metal–metal bond. A wider search can still find lower ones. A sputtered or ALD film isn't made so, and its structure may differ.", "known_errors": "Against PySCF's r²SCAN with all electrons in 11 small molecules, the gradients at In, Ga and Zn were on average 10 to 12% too small with the usual potentials, and 2 to 4% with semicore ones, which free the next s and p shells. With either they were about 4% too small at O, and 3% too large at H. In four cells of amorphous InGaZnO₄, semicore potentials raised In's by 10%, Ga's by 9% and Zn's by 4%. No value here is corrected for that. In five defects' cells with the usual potentials, a cutoff of 600 eV or four k-points moved an element's in r²SCAN by under 1% on average. No larger cell was tried, and no second code has repeated a film.", "lab_check": "Against seven measured couplings of Zn, Ga and O in crystalline oxides and hydroxides, r²SCAN's median miss was 20%, which misses our bar of 15%, LAK's 20% and HSE06's 18%. r²SCAN's were 20 to 26% too small at three Ga, 43% at the one Zn, and up to 17% too large at three O. With semicore potentials, which we tried afterwards, its median miss was 18%. We found none at In or H, or in a film.", "series": "Quadrupole couplings: added H atoms in amorphous InGaZnO₄", "cell": {"name": "cell 6, site 92", "atoms_with_no_defect": "In24 Ga24 Zn24 O96", "side_Å": 12.75, "film's_density_g/cm³": 5.84}, "charge": "−1", "hydrogen_is": "H on metal", "atoms_within_4_Å_of_the_defect_or_described_below,_by_their_numbers_in_this_cell,_xyz_in_Å": "H 168: 0.00 0.00 0.00; Zn 60: -0.92 -1.44 0.01; Ga 31: 0.04 0.67 1.67; O 104: 1.90 0.44 1.45; O 136: -0.68 1.50 -1.80; O 92: -1.57 -0.48 1.81; O 120: 0.73 -2.47 0.40; O 90: -1.02 2.14 1.14; Zn 66: 2.32 -1.40 -0.03; O 100: 2.38 0.08 -1.54; O 106: -1.84 -1.32 -1.80; Ga 40: 1.06 1.24 -2.43; Zn 50: 2.58 1.43 -0.13; Ga 38: -2.20 0.47 -1.96; Zn 53: -0.59 3.06 -0.54; O 141: 1.58 2.68 -1.24; In 6: -2.93 1.15 1.33; O 143: 0.86 -0.42 -3.41; O 162: -3.42 1.02 -0.70; O 103: 0.08 1.16 3.48; O 116: -2.48 -2.69 0.39; Zn 52: -0.73 -1.64 -3.32; Zn 59: 0.66 -3.60 -1.30", "about_this_form": ["This form came from a search for H on metal, which usually isn't the lowest at this charge: in r²SCAN a hydroxyl beside a metal–metal bond is often lower."], "nuclei": [{"nucleus": "²H of atom 168", "is": "an H on metal", "neighbours_(and_how_many_O_each_metal_has)": "Zn at 1.71 Å (4 O), Ga at 1.80 Å (4 O); nearest O at 2.43 and 2.44 Å", "C_Q_MHz": {"r²SCAN": 0.037, "LAK": 0.038, "HSE06": 0.039}, "η": {"r²SCAN": 0.9, "LAK": 0.89, "HSE06": 0.89}}, {"nucleus": "¹⁷O of atom 92", "is": "the most changed O within 4 Å", "neighbours_(and_how_many_O_each_metal_has)": "Ga at 1.98 Å (4 O), In at 2.10 Å (5 O), Zn at 2.14 Å (4 O), In at 2.18 Å (5 O)", "from_the_defect_Å": 2.45, "in_the_perfect_film": "Ga at 1.93 Å (4 O), Zn at 2.03 Å (4 O), In at 2.19 Å (5 O), In at 2.27 Å (5 O)", "moved_from_there_Å": 0.32, "in_the_perfect_film_in_r²SCAN": {"C_Q_MHz": -2.22, "η": 0.19}, "C_Q_MHz": {"r²SCAN": 3.05, "LAK": 2.91, "HSE06": 3.24}, "η": {"r²SCAN": 0.41, "LAK": 0.34, "HSE06": 0.46}}, {"nucleus": "⁶⁷Zn of atom 60", "is": "the nearest metal to an H on metal", "neighbours": "O at 1.98, 2.03, 2.04 and 2.14 Å; H at 1.71 Å; nearest metal Ga at 2.84 Å", "from_the_defect_Å": 1.71, "in_the_perfect_film": "O at 1.91, 1.93, 1.98 and 2.03 Å; nearest metal Zn at 2.92 Å", "moved_from_there_Å": 0.23, "in_the_perfect_film_in_r²SCAN": {"C_Q_MHz": 20.4, "η": 0.85}, "C_Q_MHz": {"r²SCAN": -13.9, "LAK": -14.5, "HSE06": -14.6}, "η": {"r²SCAN": 0.8, "LAK": 0.79, "HSE06": 0.79}}], "other_atoms_within_4_Å": {"columns": "the atom (and its neighbours), its distance from the defect in Å, C_Q in MHz in the perfect film in r²SCAN, the same here in r²SCAN, LAK and HSE06, and η here in r²SCAN", "rows": ["Ga 31 (4 O and 1 H, was 4 O) 1.80 17.6 20.2 20.3 20.9 0.07", "O 104 (Ga2Zn2) 2.43 -4.25 -3.63 -3.43 -3.79 0.81", "O 136 (Ga2Zn2) 2.44 -2.81 -2.73 -2.64 -2.88 0.93", "O 120 (Zn4) 2.61 2.79 2.16 2.05 2.20 0.67", "O 90 (InGaZn2) 2.62 2.71 2.46 2.32 2.57 0.39", "Zn 66 (5 O) 2.71 -18.5 -18.5 -19.0 -19.0 0.90", "O 100 (Ga2Zn2) 2.83 4.00 4.25 3.95 4.41 0.31", "O 106 (InGaZn2, was GaZn2) 2.89 2.75 2.06 1.96 2.15 0.49", "Ga 40 (5 O) 2.93 11.3 16.1 16.1 16.7 0.27", "Zn 50 (4 O) 2.95 -21.5 -20.6 -20.9 -21.6 0.64", "Ga 38 (4 O) 2.98 9.5 11.8 11.7 12.3 0.22", "Zn 53 (5 O) 3.16 22.9 27.0 27.7 27.2 0.24", "O 141 (InGaZn2) 3.35 -0.96 1.22 1.09 1.32 0.76", "In 6 (5 O) 3.42 -179 -160 -157 -168 0.47", "O 143 (InGa2Zn) 3.55 1.11 1.02 1.02 0.98 0.53", "O 162 (InGaZn) 3.63 5.52 5.41 -5.05 5.66 0.99", "O 103 (Ga2Zn) 3.67 5.37 5.38 5.07 5.57 0.43", "O 116 (In2GaZn) 3.68 3.39 3.42 3.27 3.60 0.39", "Zn 52 (4 O) 3.78 -20.4 -20.1 -20.3 -21.0 0.71", "Zn 59 (4 O) 3.88 39.7 41.2 42.0 41.3 0.29"]}, "run_times": ["r²SCAN ground state, with core levels and field gradients, in VASP, 2 runs (168 to 169 atoms): 497 to 1,223 s each on 16 vCPUs (Intel Xeon).", "LAK ground state, with core levels and field gradients, in VASP (169 atoms): 809 s on 16 vCPUs (AMD EPYC).", "HSE06 ground state, with core levels and field gradients, in VASP (169 atoms): 3,079 s on 16 vCPUs (Intel Xeon)."]}